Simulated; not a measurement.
{"formula": "K2Mg2TeO6", "space_group": "C2/m", "property": "orbital make-up of the electronic states", "method": {"name": "r²SCAN, with Löwdin's projections of the states", "program": "our DFT code", "known_error": "In our tests on 61 crystals, our DFT code and VASP agreed within 0.05 eV on a centre and 1 point on a share nine times in ten, but another choice of orbitals often changes a share by 10 to 60% of itself, and typically moves a centre by 0.1 eV, or by 0.3 for an early metal's d and 0.7 for a metal's p."}, "notes": ["Our DFT code projects the states on free atoms' orbitals, made orthogonal by Löwdin's method, and our own script averages over energy, so counts and shares are approximate.", "A shell's centre is the mean energy of the middle 80% of its filled states, over all its element's atoms, and its marks are the means around their 10% and 90% points. Its count includes its share of the bonds, so a formally empty shell has one too.", "What a shell has below the lowest energy that is counted, as in the 2s bands of N, O and F, is left out, so its count can be short.", "Energies are from the valence-band top, and states are counted down to −12 eV, or −17 for K 3p and Te 5s. A shell may have gaps between its marks, so its centre is a mean and needn't be a level. Weight in a distant band can pull a mark far out, and the centre too.", "The shares of the highest filled and the lowest empty state are means over any states that are degenerate with them. Those within 0.3 eV can differ, since a flatter band nearby can outweigh that state.", "These states are calculated without spin–orbit coupling, which would split Te 5p.", "The remaining notes are on the crystal's structure and ground state.", "The gap in r²SCAN is typically 20 to 30% too narrow, by our tests."], "caution": "Some of these results are doubtful; see the notes after them.", "structure": {"cell": {"a": 5.357, "b": 9.147, "c": 6.515, "beta": 107.88}, "sites": [["K", "4g", 0, 0.1745, 0], ["Mg", "4h", 0, 0.335, 0.5], ["Te", "2c", 0, 0, 0.5], ["O", "4i", 0.2445, 0, 0.3328], ["O", "8j", 0.2142, 0.1556, 0.6698]], "relaxed_in": "r²SCAN", "starting_structure": "a calculated one, made by putting other elements into a structure from the Materials Project or the Crystallography Open Database and relaxing it with the learned potential PET-OMat"}, "values": {"filled_shells": {"K 3p": {"electrons_per_atom": 6.0, "centre_eV": -11.96, "lower_mark_eV": -12.6, "upper_mark_eV": -11.6}, "Te 5s": {"electrons_per_atom": 0.7, "centre_eV": -8.55, "lower_mark_eV": -8.7, "upper_mark_eV": -8.5}, "Te 5p": {"electrons_per_atom": 1.3, "centre_eV": -4.58, "lower_mark_eV": -4.8, "upper_mark_eV": -4.3}, "O 2p": {"electrons_per_atom": 5.2, "centre_eV": -1.77, "lower_mark_eV": -4.5, "upper_mark_eV": -0.4}}, "shares_within_0.3_eV_of_the_valence_band_top_percent": {"O 2p": 98, "the rest": 2}, "shares_within_0.3_eV_of_the_conduction_band_bottom_percent": {"O 2p": 28, "Te 5s": 15, "the rest": 57}, "shares_of_the_highest_filled_state_percent": {"O 2p": 99, "the rest": 1}, "shares_of_the_lowest_empty_state_percent": {"O 2p": 24, "Te 5s": 14, "the rest": 63}}, "ground_state": {"method": "r²SCAN", "program": "our DFT code", "energy_above_hull_meV_per_atom": 0, "magnetic_order": "none"}, "notes_on_the_results": {"notes": ["The highest energy at which K 3p holds most of the states is −11.50 eV, and the next band begins 2.65 eV above that.", "The rest of the states lies in shells that aren't named, such as most elements' outer s, or in no orbital, as between the atoms. At the conduction-band bottom it is so large that the named shells are a poor description. Most metals' empty p shells aren't projected on, so their neighbours' counts and shares take in part of that weight."]}, "run_times": {"this_property": ["Our DFT code, r²SCAN single point with density of states (11 atoms, 144 k-points, 1,521-point k-mesh for the density of states): 12 s on 16 vCPUs (AMD EPYC)."]}}